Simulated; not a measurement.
{"formula": "NaPbVO4", "space_group": "P2_1/m", "property": "band gap", "method": {"name": "HSE06, without phonons or spin–orbit coupling, but for the values that name the coupling", "program": "dft"}, "notes": ["HSE06's band edges were sought on its k-mesh, at points where the ground state's bands lie at or near their edges, and where its own levels pointed to a narrower gap. So a place that symmetry doesn't fix is usually taken from those bands, and is only rough.", "The change that spin–orbit coupling makes to the gap is from HSE06 made self-consistent with it.", "Coordinates of k are in the reciprocal axes of the conventional cell."], "structure": {"cell": {"a": 5.884, "b": 5.723, "c": 6.674, "beta": 108.13}, "sites": [["Na", "2e", 0.1839, 0.25, 0.0567], ["Pb", "2e", 0.2714, 0.25, 0.5843], ["V", "2e", 0.7281, 0.25, 0.1692], ["O", "2e", 0.5535, 0.25, 0.3287], ["O", "2e", 0.5616, 0.25, 0.9102], ["O", "4f", 0.0833, 0.5115, 0.7712]], "relaxed_in": "r²SCAN+rVV10", "starting_structure": "a calculated one from the Alexandria database"}, "values": {"band_gap_eV": 4.55, "gap_type": "indirect", "valence_top_at": "near k = (0.5, 0.2, −0.5)", "conduction_bottom_at": "near k = (0, 0.16, 0.5)", "least_direct_gap_eV": 4.92, "least_direct_gap_at": "near k = (0.3, 0.15, −0.54)", "band_gap_with_spin_orbit_eV": 4.37, "least_direct_gap_with_spin_orbit_eV": 4.72}, "ground_state": {"method": "r²SCAN+rVV10", "program": "dft", "energy_above_hull_meV_per_atom": 41, "band_gap_eV": 3.59, "band_gap_with_spin_orbit_eV": 3.45, "magnetic_order": "none"}, "notes_on_the_results": {"on_the_method": {"known_error": "In our tests on 35 oxides of early transition metals to which it gave over 4 eV, HSE06's gap was always wider than the measured one, mostly an edge of absorption, by 1.0 eV on average."}}, "run_times": {"this_property": ["HSE06 single point with band energies, 2 runs (14 atoms): 10 s (3×3×3 k-mesh, bands at 3 k-points) and 15 s (24 k-points, bands at 7 k-points) on 16 vCPUs (Intel Xeon).", "HSE06+SOC single point with band energies (14 atoms, 3×3×3 k-mesh, bands at 3 k-points): 1.7 min on 16 vCPUs (Intel Xeon).", "Together these used 33 vCPU-minutes."]}}